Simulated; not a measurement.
{"formula": "Co13Ni3", "space_group": "Amm2", "property": "orbital make-up of the electronic states", "method": {"name": "r²SCAN, with Löwdin's projections of the states", "program": "our DFT code", "known_error": "In our tests on 61 crystals, our DFT code and VASP agreed within 0.05 eV on a centre and 1 point on a share nine times in ten, but another choice of orbitals often changes a share by 10 to 60% of itself, and typically moves a centre by 0.1 eV, or by 0.3 for an early metal's d and 0.7 for a metal's p."}, "notes": ["Our DFT code projects the states on free atoms' orbitals, made orthogonal by Löwdin's method, and our own script averages over energy, so counts and shares are approximate.", "A shell's centre is the mean energy of the middle 80% of its filled states, over all its element's atoms, and its marks are the means around their 10% and 90% points. Its count includes its share of the bonds, so a formally empty shell has one too.", "Energies are from the Fermi level, and states are counted down to −12 eV. A shell may have gaps between its marks, so its centre is a mean and needn't be a level. Weight in a distant band can pull a mark far out, and the centre too.", "Densities of states are of both spins, and are converged to about 5%, except beside narrow peaks and in dips. Those at the Fermi level are averaged over about 0.1 eV, so beside a steep edge they take in its tail.", "The rest of the states lies in shells that aren't named, such as most elements' outer s, or in no orbital, as between the atoms. Most metals' empty p shells aren't projected on, so their neighbours' counts and shares take in part of that weight.", "The remaining notes are on the crystal's structure and ground state.", "r²SCAN puts the magnetic metals Cr, Fe and Co too low in energy beside many of their compounds, so one that has been made can seem unstable, most of all where that element is among its competing phases.", "r²SCAN can give a metal moments that are too large, or that the real one lacks, and can choose the wrong order."], "values": {"filled_shells": {"Co 3d": {"electrons_per_atom": 7.8, "centre_eV": -2.8, "lower_mark_eV": -5.0, "upper_mark_eV": -0.9}, "Ni 3d": {"electrons_per_atom": 8.8, "centre_eV": -2.5, "lower_mark_eV": -4.5, "upper_mark_eV": -1.0}}, "states_at_the_fermi_level_per_eV_per_atom": 0.73, "mean_states_per_eV_per_atom_in_ranges_from_the_fermi_level": {"−1.5 to 0 eV": 1.28, "−0.3 to 0 eV": 0.76, "0 to 0.3 eV": 0.76, "0 to 1.5 eV": 1.12}, "shares_at_the_fermi_level_percent": {"Co 3d": 75, "Ni 3d": 12, "the rest": 13}, "states_at_the_fermi_level_per_eV_per_atom_of_its_element": {"Co 3d": 0.67, "Ni 3d": 0.47}}, "structure": {"cell": {"a": 4.94, "b": 8.02, "c": 8.581}, "sites": [["Co", "2a", 0, 0, 0.0022], ["Co", "2a", 0, 0, 0.5021], ["Co", "2b", 0.5, 0, 0.5], ["Co", "4c", 0.2523, 0, 0.2487], ["Co", "4d", 0, 0.2508, 0.1675], ["Co", "4e", 0.5, 0.25, 0.1652], ["Co", "8f", 0.2498, 0.2501, 0.4162], ["Ni", "2b", 0.5, 0, 1], ["Ni", "4c", 0.2508, 0, 0.7508]], "relaxed_in": "r²SCAN", "starting_structure": "a calculated one from the Alexandria database"}, "ground_state": {"method": "r²SCAN", "program": "our DFT code", "energy_above_hull_meV_per_atom": 25, "magnetic_order": "ferromagnetic"}, "notes_on_the_results": {"notes": ["Within 1.5 eV of the Fermi level the density of states, per eV and atom and averaged over about 0.1 eV, is highest (3.15) at the lower end of that range. Within 1.5 eV of the Fermi level it is lowest (0.63) at the upper end of that range."]}, "run_times": {"this_property": ["Our DFT code, r²SCAN single point with density of states (16 atoms, 252 k-points, 1,573-point k-mesh for the density of states, spin-polarised): 4.4 min on 16 vCPUs (AMD EPYC)."]}}